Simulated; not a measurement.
{"formula": "Ca2MnTa2O8", "space_group": "C2/c", "property": "band gap and magnetic moments under pressure", "method": {"name": "r²SCAN+U (U = 1.7 eV on Mn), from cells of slightly less and more volume with the shape and atoms relaxed, at 0 K", "program": "dft", "known_error": "In our tests of r²SCAN on nine mostly stiff crystals without moments, the gap's dE/d ln V was on average 1.0 eV from the measured one and its dE/dP 7 meV per GPa, though a soft crystal's error per GPa can be many times that, and those tests say nothing of a magnet's slopes."}, "notes": ["The slopes leave out spin–orbit coupling, which can change them.", "The remaining notes are on the crystal's structure and ground state.", "In our tests on oxides of divalent Mn or Ni, the gap in r²SCAN with a U was mostly too narrow, by up to 1.8 eV.", "r²SCAN+U can choose the wrong magnetic order, or give one to a crystal that really has none."], "structure": {"cell": {"a": 18.979, "b": 6.353, "c": 5.442, "beta": 91.67}, "sites": [["Ca", "8f", 0.2093, 0.1742, 0.2446], ["Mn", "4e", 0, 0.1422, 0.25], ["Ta", "8f", 0.1136, 0.3528, 0.7529], ["O", "8f", 0.0586, 0.1519, 0.5898], ["O", "8f", 0.0717, 0.3785, 0.0847], ["O", "8f", 0.1829, 0.438, 0.4954], ["O", "8f", 0.1856, 0.155, 0.8429]], "relaxed_in": "r²SCAN+U (U = 1.7 eV on Mn)", "starting_structure": "a calculated one from the Materials Project"}, "values": {"gap_slope_with_pressure_meV_per_GPa": -48.5, "gap_slope_with_log_volume_eV": 5.47, "least_direct_gap_slope_with_log_volume_eV": 5.54, "log_moment_slope_with_log_volume": 0.12, "hydrostatic_bulk_modulus_GPa": 113}, "ground_state": {"method": "r²SCAN+U", "program": "dft", "energy_above_hull_meV_per_atom": 78, "band_gap_eV": 3.44, "band_gap_with_spin_orbit_eV": 3.41, "magnetic_order": "antiferromagnetic"}, "notes_on_the_results": {"notes": ["With 2% less and more volume (steps of 0.02 in ln V), and the shape and atoms relaxed, in the same magnetic order, the pressure changes by +2.40 and −2.11 GPa, which is a bulk modulus of 113 GPa. Each 1% of volume changes a by 0.52%, b by 0.30% and c by 0.19%, and the angles too.", "The r²SCAN+U gap changes by −113 meV when squeezed and by +106 meV when stretched, so dE/d ln V is 5.47 eV and dE/dP is −48.5 meV per GPa.", "The least direct gap changes by −114 meV when squeezed and by +107 meV when stretched, so its dE/d ln V is 5.54 eV and its dE/dP is −49.1 meV per GPa.", "The integral of the spin density's size, which is 0.38 μB per atom, changes by −0.23% when squeezed and by +0.25% when stretched, so d ln m/d ln V is 0.12."]}, "run_times": {"this_property": ["r²SCAN+U relaxation in a fixed cell, 11 runs (52 atoms, 72 k-points, spin-polarised): from 2.2 min to 6.3 min (both of those: 6 steps) on 16 vCPUs, summing to 42 min.", "r²SCAN+U single point with band energies, 3 runs (52 atoms, 72 k-points, bands at 54 k-points, spin-polarised): 1.8 to 3.0 min each on 16 vCPUs (Intel Xeon), summing to 7.5 min.", "Together these used 13 vCPU-hours."]}}